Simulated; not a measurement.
{"formula": "YScMg4", "space_group": "C2/m", "property": "a calculation that gave no result", "of": {"calculation": "magnetocrystalline anisotropy", "settings": {"functional": "r2SCAN", "self-consistent": false}}, "method": {"name": "magnetocrystalline anisotropy, for the crystal as relaxed in r²SCAN", "program": "dft"}, "caution": "The crystal's structure or ground state is in some doubt; see the notes after the results.", "structure": {"cell": {"a": 13.638, "b": 3.318, "c": 6.696, "beta": 104.14}, "sites": [["Y", "2a", 0, 0, 0], ["Sc", "2c", 0, 0, 0.5], ["Mg", "4i", 0.3252, 0, 0.1707], ["Mg", "4i", 0.3292, 0, 0.656]], "relaxed_in": "r²SCAN", "starting_structure": "a calculated one from the Alexandria database"}, "ground_state": {"method": "r²SCAN", "program": "dft", "energy_above_hull_meV_per_atom": 41, "magnetic_order": "ferromagnetic", "kind_of_order_is_decided_in_this_method": false}, "notes_on_the_results": {"notes": ["The anisotropy is not settled, since the spins' response to spin–orbit coupling could not be solved.", "The remaining notes are on the crystal's structure and ground state.", "The magnetic order is undecided, since the lowest states are too close to rank with confidence. DFT often gives a metal weak moments that the real one lacks, so this one's may not be real."]}, "run_times": {"this_calculation": ["r²SCAN single point with force-theorem magnetic anisotropy, stopped by an error (6 atoms, 288 k-points, spin-polarised): 49 s on 16 vCPUs (Intel Xeon)."]}}